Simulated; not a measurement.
{"formula": "CuMgRhO4", "space_group": "Imma", "property": "relaxed structure and formation energy", "method": {"name": "r²SCAN+U (U = 3 eV on Cu)", "program": "dft", "known_error": "On oxides, oxysalts and halides of mono- and divalent Cu in our tests, each left out of the fit of its elements' energies, it missed measured formation enthalpies by 0.02 eV per atom on average. Its competing phases and elements may have used any of our builds. Put on one zero, their energies agreed within 0.13 meV per atom in nine of ten, but about one magnetic run in fifty ended in another state."}, "notes": ["A learned potential took the relaxation's first steps, and DFT finished it. No distortion of lower symmetry was looked for, except any that an order of spins or orbitals brings, so the crystal may be unstable against one.", "The hull is built from a list of measured and predicted phases of these elements, in the same method. Most of those were relaxed by a learned potential and then loosely by DFT, which in a few left the potential's cell as it was.", "The energies of the metals with a U, and of O₂, F₂ and Cl₂, each have a shift that is fitted to measured formation enthalpies.", "The states at the Fermi level are averaged over about 0.1 eV.", "A label such as O1 counts that element's sites, in the structure's order.", "Our list of phases has no other structure of this formula, so none was compared.", "The calculation leaves out spin–orbit coupling, which is strong on Rh, and can change or remove the moments, and with them the order and any gap.", "r²SCAN+U can choose the wrong magnetic order, or give one to a crystal that really has none."], "caution": "Some of these results are doubtful; see the notes after them.", "structure": {"cell": {"a": 5.758, "b": 6.008, "c": 8.899}, "sites": [["Cu", "4c", 0.25, 0.25, 0.25], ["Mg", "4e", 0, 0.25, 0.6538], ["Rh", "4a", 0, 0, 0], ["O", "8h", 0, 0.031, 0.2261], ["O", "8i", 0.2236, 0.25, 0.977]], "relaxed_in": "r²SCAN+U (U = 3 eV on Cu)", "before_relaxation": {"source": "a calculated one from the Alexandria database", "space_group": "Imma", "cell": {"a": 5.846, "b": 6.316, "c": 8.509}, "sites": [["Cu", "4c", 0.25, 0.25, 0.25], ["Mg", "4e", 0, 0.25, 0.6875], ["Rh", "4a", 0, 0, 0], ["O", "8h", 0, 0.0559, 0.2328], ["O", "8i", 0.2133, 0.25, 0.9425]]}}, "values": {"formation_energy_eV_per_atom": -1.484, "energy_above_hull_meV_per_atom": 71, "band_gap_eV": 0.0, "states_at_fermi_level_per_eV_per_atom": 0.26, "unenhanced_sommerfeld_coefficient_mJ_per_K2_per_mol_of_atoms": 0.62, "density_g_per_cm3": 5.5, "volume_Å3_per_atom": 10.99, "magnetic_order": "ferrimagnetic", "kind_of_order_is_decided_in_this_method": true, "net_moment_μB_per_formula_unit": 0.0, "dimensions_of_bonding": 3, "is_polar": false, "nearest_neighbours_Å": {"Cu–O": 1.96, "Mg–O": 1.97, "Rh–O": 1.99}, "neighbours": {"Cu": "6 O (4 at 1.96 and 2 at 2.43 Å) [CuO₆ octahedron, uneven bonds, angles 81 to 99°]", "Mg": "4 O (2 at 1.97 and 2 at 2.00 Å) [MgO₄ tetrahedron, angles 108 to 115°]", "Rh": "6 O (4 at 1.99 and 2 at 2.02 Å) [RhO₆ octahedron, angles 81 to 99°]", "O1": "2 Cu at 1.96 Å, 1 Mg at 2.00 Å and 1 Rh at 2.02 Å", "O2": "1 Mg at 1.97 Å, 2 Rh at 1.99 Å and 1 Cu at 2.43 Å"}, "shortest_distances_of_other_pairs_Å": {"Cu–Cu": 2.88, "Rh–Rh": 3.0, "Cu–Rh": 3.05, "Mg–Mg": 3.35, "Mg–Rh": 3.43, "Cu–Mg": 3.44}, "lowest_mixture_of_other_formulas": [{"formula": "RhO2", "space_group": "P4_2/mnm", "share_of_atoms": 0.429, "formation_energy_eV_per_atom": -1.055, "structure_is_from": "the Materials Project"}, {"formula": "CuO", "space_group": "C2/c", "share_of_atoms": 0.286, "formation_energy_eV_per_atom": -0.813, "structure_is_from": "the Materials Project"}, {"formula": "MgO", "space_group": "Fm-3m", "share_of_atoms": 0.286, "formation_energy_eV_per_atom": -3.047, "structure_is_from": "the Materials Project"}], "energy_above_that_mixture_meV_per_atom": 71}, "notes_on_the_results": {"notes": ["Through its 6 O, Cu shares edges with 2 Cu and 4 Rh, and corners with 6 Mg. Through its 4 O, Mg shares corners with 6 Cu and 6 Rh. Through its 6 O, Rh shares edges with 4 Cu and 2 Rh, and corners with 6 Mg.", "The formation energy is relative to Cu's fitted energy, hcp Mg, fcc Rh and O₂'s fitted energy.", "Occupations of the d shells' natural orbitals, out of 1 for each spin, with U = 3 eV on Cu: Cu, majority 1.00 × 3, 0.98, 0.97 and minority 1.00 × 3, 0.99, 0.37.", "The electrons with a U may settle in several states, and this is the lowest that a search found in this cell.", "It has no gap, as the valence and conduction bands overlap, by at least 0.42 eV.", "The crystal comes out as a metal with its U, which suits insulators: a U favours moments, and an order of charges or orbitals that would open a gap can be missed."]}, "run_times": {"relaxation_and_ground_state": ["The learned potential PET-MAD, first guess at the structure, which DFT may not use (14 atoms): 17 s on 4 vCPUs (AMD EPYC).", "r²SCAN+U single point (14 atoms, 4×4×4 k-mesh, spin-polarised): 26 s on 4 vCPUs (AMD EPYC).", "r²SCAN+U single point (14 atoms, 180 k-points, spin-polarised, light settings): 22 s on 16 vCPUs (AMD EPYC).", "r²SCAN+U search for the lowest filling of the orbitals, 2 runs (14 atoms, 16 k-points, spin-polarised, light settings): 10 to 34 s each on 4 vCPUs (AMD EPYC).", "r²SCAN+U single point, 7 runs (14 atoms): from 9 s (45 k-points, spin-polarised, light settings) to 19 s (6×6×6 k-mesh, spin-polarised, light settings) on 4 vCPUs (AMD EPYC), summing to 99 s.", "r²SCAN+U single point, 10 runs (spin-polarised): from 11 s (14 atoms, 180 k-points, light settings) to 92 s (28 atoms, 288 k-points) on 16 vCPUs (AMD EPYC), summing to 4.3 min.", "r²SCAN+U relaxation, 3 runs (spin-polarised): from 16 s (14 atoms, 245 k-points, 4 steps) to 41 s (28 atoms, 72 k-points, 6 steps) on 16 vCPUs (AMD EPYC), summing to 87 s.", "r²SCAN+U single point with band energies, 5 runs (14 atoms, 576 k-points, spin-polarised): from 14 s (bands at 15 k-points) to 43 s (bands at 816 k-points) on 16 vCPUs (AMD EPYC), summing to 2.3 min.", "Together these used 2.4 vCPU-hours."]}}